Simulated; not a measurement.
{"formula": "Eu2H2BrCl", "space_group": "P4mm", "property": "Mössbauer parameters", "of": {"nucleus": "151Eu"}, "method": {"name": "r²SCAN", "program": "dft", "known_error": "In our tests its isomer shifts missed 26 measured ones by 1.3 mm/s on average, of a range of 14."}, "notes": ["The parameters are for atoms at rest. Velocities are for the γ ray of 21.54 keV. The coupling is eQVzz, for the ground level's tabulated quadrupole moment Q of +903 mb (Stone, IAEA, INDC(NDS)-0833, 2021). A site's number counts its element's sites in the structure's order.", "The isomer shift is against EuF₃, from the density at the nucleus by a straight line that is fitted to the measured shifts of 26 sites. It spreads the shifts of Eu(II) about half as widely again as they are measured. For Eu(III) it has held only in oxides and a fluoride. Beside Cl and Br, r²SCAN left that ion partly divalent, and its shift 4 mm/s too low. We haven't compared this nucleus's calculated couplings with measured ones.", "Spin–orbit coupling is left out, which can move the gradients at and beside Eu. In our tests it moved some heavy elements' by next to nothing, and Bi's in Bi₂Se₃ by over half.", "The gradients are those of the magnetic state, whose order, uneven filling of the orbitals or slight distortion can give a site a gradient or an asymmetry that the structure's symmetry forbids.", "The remaining notes are on the crystal's structure and ground state.", "r²SCAN can make the volume of a compound of divalent Eu 5% too small.", "r²SCAN puts europium's filled 4f states too high, so the real gap may be much wider than r²SCAN's.", "r²SCAN can choose the wrong magnetic order, or give one to a crystal that really has none."], "values": {"sites": {"Eu1": {"isomer_shift_mm_per_s": -13.0, "quadrupole_coupling_mm_per_s": 3.05, "Vzz_1e21_V_per_m2": 2.43, "asymmetry": 0, "Vzz_axis": "along c (towards a neighbouring Br)"}, "Eu2": {"isomer_shift_mm_per_s": -12.7, "quadrupole_coupling_mm_per_s": 7.22, "Vzz_1e21_V_per_m2": 5.74, "asymmetry": 0, "Vzz_axis": "along c"}}, "mean_isomer_shift_mm_per_s": -12.8}, "structure": {"cell": {"a": 4.062, "c": 7.192}, "sites": [["Eu", "1a", 0, 0, 0], ["Eu", "1b", 0.5, 0.5, 0.3803], ["H", "2c", 0.5, 0, 0.1949], ["Br", "1a", 0, 0, 0.5525], ["Cl", "1b", 0.5, 0.5, 0.8607]], "relaxed_in": "r²SCAN", "starting_structure": "a calculated one from the Open Quantum Materials Database"}, "ground_state": {"method": "r²SCAN", "program": "dft", "energy_above_hull_meV_per_atom": 6, "magnetic_order": "ferromagnetic"}, "notes_on_the_results": {"notes": ["No hyperfine field is given, since in our tests at Eu and Gd its contact part was 3 to 8 times the whole measured field."]}, "run_times": {"this_property": ["r²SCAN single point with electric field gradients (6 atoms, 864 k-points, spin-polarised): 2.5 min on 4 vCPUs (Intel Xeon)."]}}